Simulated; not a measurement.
{"formula": "Li3PmSm2Te6", "space_group": "C2/m", "property": "relaxed structure and formation energy", "method": {"name": "r²SCAN+rVV10", "program": "our DFT code"}, "notes": ["A learned potential took the relaxation's first steps, and DFT finished it. No distortion of lower symmetry was looked for, except any that an order of spins or orbitals brings, so the crystal may be unstable against one.", "The values with spin–orbit coupling rest on a further run, with no atom moved. All the others leave it out. In our tests on six compounds, our DFT code and VASP differed by 0.01 eV per atom on average in the coupling's effect on the formation energy.", "The hull is built from a list of measured and predicted phases of these elements, in the same method. Most of those were relaxed by a learned potential and then loosely by DFT, which in a few left the potential's cell as it was.", "The density takes Pm's mass number as 145.", "A label such as Li1 counts that element's sites, in the structure's order.", "The formation energy is relative to bcc Li, double hcp Pm, rhombohedral Sm and trigonal Te.", "Our list of phases has no other structure of this formula, so none was compared.", "Pm and Sm are calculated as trivalent, with their 4f electrons held in the core, so those moments and levels are left out. Their PAW files are pslibrary's, regenerated with an added f projector that was set by agreement with VASP.", "Holding 4f in the core leaves false steps in formation energy from one lanthanide to the next. The energy above the hull mostly cancels these steps. A frozen 4f shell overstates the lanthanides' contraction. In our r²SCAN tests against measured cells, insulators' volumes were typically 2% too large with Pr or Nd and 1 to 2% too small with Dy to Tm, against 0.5% too large with Y, La or Lu. Sm's empty 4f level may really lie below the conduction band, and narrow the gap.", "Promethium has no stable isotope, so this crystal is radioactive.", "Without spin–orbit coupling, a narrow gap in r²SCAN+rVV10 of a compound of Sb, Te, Hg or Tl can be too wide as well as too narrow.", "With spin–orbit coupling a gap in r²SCAN+rVV10 is usually too narrow, so it needn't be nearer the real one than the gap without.", "Its values with spin–orbit coupling are our DFT code's without it, plus the changes that VASP finds in r²SCAN, since our DFT code can't add it with our PAW files that hold 4f electrons in the core."], "values": {"formation_energy_eV_per_atom": -1.531, "energy_above_hull_meV_per_atom": 0, "band_gap_eV": 1.05, "gap_is_direct": false, "least_direct_gap_eV": 1.71, "density_g_per_cm3": 5.78, "volume_Å3_per_atom": 29.48, "magnetic_order_without_4f_moments": "none", "formation_energy_with_spin_orbit_eV_per_atom": -1.518, "band_gap_with_spin_orbit_eV": 0.8, "least_direct_gap_with_spin_orbit_eV": 1.63, "dimensions_of_bonding": 3, "is_polar": false, "nearest_neighbours_Å": {"Li–Te": 3.04, "Sm–Te": 3.12, "Pm–Te": 3.14}, "neighbours": {"Li1": "6 Te (2 at 3.04 and 4 at 3.06 Å) [LiTe₆ octahedron]", "Li2": "6 Te (2 at 3.04 and 4 at 3.05 Å) [LiTe₆ octahedron]", "Pm": "6 Te at 3.14 Å [PmTe₆ octahedron]", "Sm": "6 Te (4 at 3.12 and 2 at 3.13 Å) [SmTe₆ octahedron]", "Te1": "3 Li (1 at 3.04 and 2 at 3.05 Å), 2 Sm at 3.13 Å and 1 Pm at 3.14 Å", "Te2": "3 Li (1 at 3.04, 1 at 3.05 and 1 at 3.06 Å), 2 Sm at 3.12 Å and 1 Pm at 3.14 Å"}, "lowest_mixture_of_other_formulas": [{"formula": "LiSmTe2", "space_group": "R-3m", "share_of_atoms": 0.667, "formation_energy_eV_per_atom": -1.532, "structure_is_by_analogy": true}, {"formula": "Pm2Te3", "space_group": "Pnma", "share_of_atoms": 0.208, "formation_energy_eV_per_atom": -1.732, "structure_is_by_analogy": true}, {"formula": "Li2Te", "space_group": "Fm-3m", "share_of_atoms": 0.125, "formation_energy_eV_per_atom": -1.178, "structure_is_from": "the Materials Project"}], "energy_above_that_mixture_meV_per_atom": -2}, "structure": {"cell": {"a": 7.614, "b": 13.19, "c": 7.486, "beta": 109.76}, "sites": [["Li", "2a", 0, 0, 0], ["Li", "4g", 0, 0.3335, 0], ["Pm", "2d", 0, 0.5, 0.5], ["Sm", "4h", 0, 0.1666, 0.5], ["Te", "4i", 0.2516, 0, 0.7599], ["Te", "8j", 0.2463, 0.1674, 0.2404]], "relaxed_in": "r²SCAN+rVV10", "before_relaxation": {"source": "a calculated one from the Alexandria database", "space_group": "C2/m", "cell": {"a": 7.661, "b": 13.27, "c": 7.53, "beta": 109.82}, "sites": [["Li", "2a", 0, 0, 0], ["Li", "4g", 0, 0.333, 0], ["Pm", "2d", 0, 0.5, 0.5], ["Sm", "4h", 0, 0.1666, 0.5], ["Te", "4i", 0.2523, 0, 0.7603], ["Te", "8j", 0.2461, 0.1672, 0.24]]}}, "notes_on_the_results": {"notes": ["Through its 6 Te, each Li shares edges with 6 Li, 2 Pm and 4 Sm, and corners with 2 Pm and 4 Sm. Through its 6 Te, Pm shares edges with 6 Li and 6 Sm, and corners with 6 Li. Through its 6 Te, Sm shares edges with 6 Li, 3 Pm and 3 Sm, and corners with 6 Li.", "No moments survive from a start with parallel spins.", "The band gap is indirect, from Γ to the zone-boundary point k = (0.5, 0.5, −0.5). The least direct gap lies at a point near k = (0.46, 0.52, −0.49). Here k is in the reciprocal axes of the conventional cell.", "In VASP's r²SCAN, the gap with spin–orbit coupling is 0.83 eV, against 1.08 eV without it. Its band edges weren't searched for again with spin–orbit coupling, so its gap with that may be too wide."], "on_the_method": {"known_error": "On compounds with a large volume per atom in our tests, it missed measured formation enthalpies by 0.06 eV per atom and volumes by 1.7% on average. Its competing phases and elements may have used any of our builds. Put on one zero, their energies agreed within 0.13 meV per atom in nine of ten, but about one magnetic run in fifty ended in another state."}}, "run_times": {"relaxation_and_ground_state": ["The learned potential PET-OMat, first guess at the structure, which DFT may not use (12 atoms): 13 s on 4 vCPUs (AMD EPYC).", "Our DFT code, r²SCAN+rVV10 single point (12 atoms, 3×3×3 k-mesh, spin-polarised): 34 s on 4 vCPUs (Intel Xeon).", "Our DFT code, r²SCAN+rVV10 single point (12 atoms, 5×5×5 k-mesh): 10 s on 16 vCPUs (Intel Xeon).", "Our DFT code, r²SCAN+rVV10 relaxation (12 atoms, 3×3×3 k-mesh, 5 steps): 11 s on 16 vCPUs (Intel Xeon).", "Our DFT code, r²SCAN+rVV10 single point with band energies, 3 runs (12 atoms, 3×3×3 k-mesh): from 9 s (bands at 77 k-points) to 13 s (bands at 27 k-points) on 16 vCPUs (Intel Xeon), summing to 32 s.", "Our DFT code, r²SCAN+rVV10 single point with band energies, 2 runs (12 atoms, 3×3×3 k-mesh, bands at 17 k-points): 20 s each on 4 vCPUs (Intel Xeon)."]}}